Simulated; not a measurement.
{"formula": "SmCrTeO6", "space_group": "P-31c", "property": "band gap and magnetic moments under pressure", "method": {"name": "r²SCAN+U (U = 1 eV on Cr), from cells of slightly less and more volume with the shape and atoms relaxed, at 0 K", "program": "our DFT code", "known_error": "In our tests of r²SCAN on nine mostly stiff crystals without moments, the gap's dE/d ln V was on average 1.0 eV from the measured one and its dE/dP 7 meV per GPa, though a soft crystal's error per GPa can be many times that, and those tests say nothing of a magnet's slopes; none of those tests used our PAW files with 4f in the core."}, "notes": ["With 4f held in the core, the band edges are those of the other electrons, and the real crystal may have a 4f level between them.", "The slopes leave out spin–orbit coupling, which can change them.", "The remaining notes are on the crystal's structure and ground state.", "Sm is calculated as trivalent, with its 4f electrons held in the core, so their moment and levels are left out. Its PAW file is pslibrary's, regenerated with an added f projector that was set by agreement with VASP.", "Sm's empty 4f level may really lie below the conduction band, and narrow the gap.", "In our tests on oxides, the gap in r²SCAN with a U missed measured ones by 0.5 eV on average, and was about as often too wide as too narrow.", "The ground state's values with spin–orbit coupling are our DFT code's without it, plus the changes that VASP finds in r²SCAN+U, since our DFT code can't add it with our PAW files that hold 4f electrons in the core.", "r²SCAN+U can choose the wrong magnetic order, or give one to a crystal that really has none."], "values": {"gap_slope_with_pressure_meV_per_GPa": 19.6, "gap_slope_with_log_volume_eV": -3.02, "least_direct_gap_slope_with_log_volume_eV": -3.1, "log_moment_slope_with_log_volume": 0.13, "hydrostatic_bulk_modulus_GPa": 154}, "structure": {"cell": {"a": 5.144, "c": 10.007}, "sites": [["Sm", "2b", 0, 0, 0], ["Cr", "2c", "1/3", "2/3", 0.25], ["Te", "2d", "2/3", "1/3", 0.25], ["O", "12i", 0.009, 0.3702, 0.6427]], "relaxed_in": "r²SCAN+U (U = 1 eV on Cr)", "starting_structure": "a calculated one from the Materials Project"}, "ground_state": {"method": "r²SCAN+U", "program": "our DFT code", "energy_above_hull_meV_per_atom": 0, "band_gap_eV": 3.19, "band_gap_with_spin_orbit_eV": 3.19, "magnetic_order_without_4f_moments": "antiferromagnetic"}, "notes_on_the_results": {"notes": ["With 2% less and more volume (steps of 0.02 in ln V), and the shape and atoms relaxed, in the same magnetic order, the pressure changes by +3.22 and −2.96 GPa, which is a bulk modulus of 154 GPa. Each 1% of volume changes a by 0.23% and c by 0.53%.", "The r²SCAN+U gap changes by +60 meV when squeezed and by −61 meV when stretched, so dE/d ln V is −3.02 eV and dE/dP is 19.6 meV per GPa.", "The least direct gap changes by +61 meV when squeezed and by −63 meV when stretched, so its dE/d ln V is −3.10 eV and its dE/dP is 20.1 meV per GPa.", "The integral of the spin density's size, which is 0.35 μB per atom, changes by −0.25% when squeezed and by +0.25% when stretched, so d ln m/d ln V is 0.13."]}, "run_times": {"this_property": ["Our DFT code, r²SCAN+U relaxation in a fixed cell, 7 runs (36 atoms, 90 k-points, spin-polarised): from 57 s (2 steps) to 2.2 min (4 steps) on 16 vCPUs (AMD EPYC), summing to 12 min.", "Our DFT code, r²SCAN+U single point with band energies, 3 runs (36 atoms, 90 k-points, bands at 63 k-points, spin-polarised): 59 to 71 s each on 16 vCPUs (AMD EPYC), summing to 3.3 min.", "Together these used 4.0 vCPU-hours."]}}